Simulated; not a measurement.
{"formula": "La5Ge3", "space_group": "P6_3/mcm", "property": "relaxed structure and ground state", "method": {"name": "vdW-DF3-opt2", "program": "VASP 6.6.1", "in_general": "The crystal is relaxed with density functional theory in VASP, a plane-wave PAW code, using vdW-DF3-opt2, a nonlocal van der Waals functional, with spin. DFT starts from a learned potential's guess (PET-MAD or PET-OMat) where that lies near the starting structure, and from the starting structure too where the guess goes far. A few collinear magnetic orders are tried wherever a moment survives, and the relaxation keeps the starting symmetry unless such an order lowers it. All this is at 0 K, for perfectly ordered crystals, without zero-point energy, spin–orbit coupling or a Hubbard U. VASP gives the energies, forces and stresses, and our own optimiser moves the atoms and the cell, with the stress corrected for the finite cutoff."}, "structure": {"cell": {"a": 8.964, "c": 6.817}, "sites": [["La", "4d", "1/3", "2/3", 0], ["La", "6g", 0.247, 0, 0.25], ["Ge", "6g", 0.6075, 0, 0.25]], "relaxed_in": "vdW-DF3-opt2", "starting_structure": "a calculated one from the Materials Project", "before_relaxation": {"space_group": "P6_3/mcm", "cell": {"a": 9.016, "c": 6.963}, "sites": [["La", "4d", "1/3", "2/3", 0], ["La", "6g", 0.2494, 0, 0.25], ["Ge", "6g", 0.6082, 0, 0.25]]}}, "values": {"volume_Å3_per_atom": 29.65, "density_g_per_cm3": 6.39, "formation_energy_eV_per_atom": -0.71, "band_gap_eV": 0.0, "magnetic_order": "none"}, "notes_on_the_results": {"notes": ["Relaxed La₅Ge₃: space group P6_3/mcm, 16 atoms in the primitive cell, 29.65 Å³ per atom, 6.39 g/cm³", "Neighbours: La1 has 6 Ge at 3.24 Å and 8 La (2 at 3.41 and 6 at 3.84 Å). La2 has 5 Ge (2 at 3.08, 1 at 3.23 and 2 at 3.65 Å) and 6 La at 3.84 Å. Ge has 9 La (7 at 3.08 to 3.24 and 2 at 3.65 Å). The shortest Ge–Ge distance is 3.92 Å.", "Formation energy: −0.710 eV per atom, from double hcp La (space group P6_3/mmc) and Ge (space group Fd-3m).", "Magnetism: no moments. No lower state came from starting with parallel or opposed spins.", "Band gap (vdW-DF3-opt2): none, so it is a metal. The density of states at the Fermi level, averaged over about 0.1 eV, is 1.28 per eV per atom."]}, "run_times": {"this_calculation": ["VASP, vdW-DF3-opt2 single point, 10 runs: from 1.7 min (16 atoms, 12 k-points, spin-polarised, light settings) to 40 min (32 atoms, 48 k-points, spin-polarised, light settings) on 32 vCPUs, summing to 83 min.", "The learned potential PET-OMat, finite-difference Hessian to precondition DFT's relaxation (16 atoms): 8 s on 4 vCPUs (AMD EPYC).", "VASP, vdW-DF3-opt2 relaxation (16 atoms, 80 k-points, 4 steps): 12 min on 32 vCPUs (Intel Xeon).", "VASP, vdW-DF3-opt2 single point with band energies (16 atoms, 150 k-points, bands at 35 k-points): 23 min on 32 vCPUs (AMD EPYC).", "Together these used 63 vCPU-hours."]}}